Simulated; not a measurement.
{"formula": "PbGa2I2Br2", "space_group": "C2/m", "property": "refractive index and optical absorption", "method": {"name": "r²SCAN with spin–orbit coupling, by independent particles, with the shift that would give HSE06's gap without the coupling, and without excitons, local fields or phonons", "program": "dft", "known_error": "In our tests it missed 15 measured gaps of compounds of Tl, Pb or Bi by 0.4 eV on average, mostly too low, and eight refractive indices were 4% too high."}, "notes": ["Each transition is smeared by 0.1 eV, which limits how well an onset is placed.", "Local fields would lower the index and the absorption most for light polarised perpendicular to its layers. In our tests on four layered semiconductors, that index less the one within the layers was 0.2 to 0.6 too high, so a large birefringence may be half the real one, and a small one many times too small or of the wrong sign.", "In our tests on five halides of Tl or Pb, HSE06's gap with the coupling was 0.4 to 1.0 eV narrower than the measured one.", "The remaining notes are on the crystal's structure and ground state.", "Without spin–orbit coupling, the gap in r²SCAN+rVV10 of a halide of Tl or Pb is typically about 10% too narrow.", "With spin–orbit coupling a gap in r²SCAN+rVV10 is usually too narrow, so it needn't be nearer the real one than the gap without."], "values": {"refractive_index_at_long_wavelengths": 2.52, "electronic_permittivity": 6.33, "refractive_index_at_589_nm": 2.86, "refractive_index_at_589_nm_by_polarisation": {"at 41° from a": 2.63, "along b": 2.96, "at 11° from c": 2.97}, "birefringence_at_long_wavelengths": 0.19, "birefringence_at_589_nm": 0.332, "abbe_number": null, "onset_of_direct_absorption_at_1_per_μm_eV": 2.5, "onset_above_band_gap_eV": 0.06, "onset_of_direct_absorption_at_10_per_μm_eV": 2.68, "direct_absorption_at_589_nm_per_μm": 0, "efficiency_of_an_ideal_solar_cell_0.5_μm_thick_by_direct_absorption_percent": 12.1}, "structure": {"cell": {"a": 14.865, "b": 4.403, "c": 8.864, "beta": 120.03}, "sites": [["Pb", "2a", 0, 0, 0], ["Ga", "4i", 0.129, 0, 0.5336], ["I", "4i", 0.4519, 0, 0.215], ["Br", "4i", 0.2172, 0, 0.3059]], "relaxed_in": "r²SCAN+rVV10", "starting_structure": "a calculated one from the Alexandria database"}, "ground_state": {"method": "r²SCAN+rVV10", "program": "dft", "energy_above_hull_meV_per_atom": 105, "magnetic_order": "none"}, "notes_on_the_results": {"notes": ["Every transition is moved up by 0.29 eV, which without the coupling would make the least direct gap 2.88 eV, as in HSE06. The coupling narrows r²SCAN's least direct gap by 0.37 eV, to 2.21 eV, which the shift makes 2.50 eV. It narrows r²SCAN's band gap by 0.32 eV, and the same change turns the 2.76 eV in HSE06 into 2.44 eV.", "All polarisations reach 1 per μm together, at 2.50 eV.", "Up to 10 eV, the mean ε₂, smoothed by 0.1 eV, has peaks of 7.1 at 3.1 eV and 8.7 at 5.2 eV.", "The mean index rises by 0.5567 from 656 to 486 nm, for an Abbe number of 3.3, which doesn't count, since the crystal absorbs at or near those wavelengths.", "Sunlight (AM1.5G) offers 6.9 mA/cm² above the band gap of 2.44 eV, of which a film 500 nm thick on a mirror, with no reflection at its front, absorbs 6.1 by direct transitions. With only the radiative loss of a perfect absorber with that gap, a film's efficiency would be 12.1%.", "Without the coupling, by the same functional and shift, absorption would reach 1 per μm at 2.88 eV, which is 0.12 eV above its band gap of 2.76 eV; the spread between polarisations would be 0.12 eV; the index at 589 nm would be 2.68; the Abbe number would be 7.5; a film's efficiency would be 5.6%."]}, "run_times": {"this_property": ["r²SCAN single point, 2 runs (7 atoms): 6 s (45 k-points) and 16 s (189 k-points) on 4 vCPUs (Intel Xeon).", "r²SCAN single point with band energies, 3 runs (7 atoms, 45 k-points): from 23 s (bands at 61 k-points) to 30 s (bands at 100 k-points) on 4 vCPUs (Intel Xeon), summing to 76 s.", "HSE06 single point with band energies (7 atoms, 45 k-points, bands at 10 k-points): 12 s on 16 vCPUs (Intel Xeon).", "r²SCAN+SOC single point with band energies (7 atoms, 45 k-points, with a search for the band edges over many further k-points): 9 s on 16 vCPUs (Intel Xeon).", "r²SCAN+SOC single point with independent-particle optics (7 atoms, 60 k-points, 1,620-point k-mesh for the optics, 176 bands): 2.9 min on 16 vCPUs (AMD EPYC).", "r²SCAN single point with independent-particle optics (7 atoms, 60 k-points, 1,620-point k-mesh for the optics, 88 bands): 47 s on 16 vCPUs (Intel Xeon).", "r²SCAN single point with independent-particle optics (7 atoms, 80 k-points, 20-point k-mesh for the optics, 88 bands, k·p interpolation between the k-points): 82 s on 4 vCPUs (Intel Xeon).", "Together these used 77 vCPU-minutes."]}}